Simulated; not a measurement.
{"formula": "Zr5Ge3P", "space_group": "P6_3/mcm", "property": "optical response and colour of a metal", "method": {"name": "r²SCAN", "program": "dft", "known_error": "In our tests on 21 metals, its reflectance near 633 nm missed the measured one by 4 percentage points in the median, but by 19 to 28 in copper, TiN and AuAl₂, and in an earlier test by 38 in VN."}, "notes": ["The spectrum is that of independent particles, without local fields or spin–orbit coupling. The free electrons' damping isn't calculated, but taken as 0.1 eV. The transitions between bands are smeared by 0.1 eV, and their lifetimes, which would smooth peaks and dips, are left out.", "A reflectance is a flat surface's at normal incidence, and the colour is that of its mirror reflection in daylight. They and ε are means over polarisations. The film is free-standing and has that mean ε, and the sunlight is AM1.5G. The sphere is far smaller than the wavelength, and a value for a range is a mean over photon energy.", "The lowest plasmon is taken as the first energy at which ε₁ rises through zero with an ε₂ under 2, or under 5 if that zero is sharp. The strongest peak of energy loss can lie far higher. Over 8 eV ε₁ often grazes zero, so the plasmon can be many eV wide, and another zero could have counted. Its energy hasn't been tested against measurement."], "structure": {"cell": {"a": 8.219, "c": 5.777}, "sites": [["Zr", "4d", "1/3", "2/3", 0], ["Zr", "6g", 0.2603, 0, 0.25], ["Ge", "6g", 0.6028, 0, 0.25], ["P", "2b", 0, 0, 0]], "relaxed_in": "r²SCAN", "starting_structure": "a guess, made by putting other elements into another crystal's structure, and relaxing or resizing it with learned potentials"}, "values": {"unscreened_plasma_energy_of_free_electrons_eV": 3.04, "least_unscreened_plasma_energy_over_polarisations_eV": 2.6, "polarisation_of_plasmon_and_onset": "along c", "lowest_plasmon_eV": 18.02, "interband_onset_eV": null, "reflectance_percent": {"450 nm": 46, "550 nm": 53, "633 nm": 51, "650 nm": 50}, "permittivity_at_633_nm": {"ε1": 8.0, "ε2": 22}, "interband_ε2": {"0.5 eV": 36, "0.75 eV": 30, "1 eV": 31, "1.25 eV": 25, "1.5 eV": 22, "2 eV": 22, "3 eV": 14, "5 eV": 14}, "colour_CIELAB": {"L*": 77, "a*": -1, "b*": 5, "C*": 6}, "sunlight_absorbed_by_an_opaque_piece_percent": 48, "daylight_through_a_10_nm_film_percent": 22, "width_of_hyperbolic_range_eV": 0.0, "absorption_of_a_small_sphere_in_water_um2_per_um3": {"400 to 700 nm": 13, "700 to 1350 nm": 4.9}, "mean_interband_ε2_from_800_to_2500_nm": 28}, "ground_state": {"method": "r²SCAN", "program": "dft", "energy_above_hull_meV_per_atom": 0, "magnetic_order": "none"}, "notes_on_the_results": {"notes": ["The free electrons' plasma energy is 3.04 eV (2.6 across c and 3.8 along c). The plasmon is given for light polarised along c, where the crystal conducts best. That polarisation's ε₁ first rises through zero at 0.80 eV, but with an ε₂ of 34 that is too damped to count as a plasmon. The lowest zero that is sharp, or has little loss, is the plasmon at 18.02 eV.", "For light polarised along c, the ε₂ of the transitions between bands is already over 1 at 0.3 eV, the lowest energy that is looked at, so no onset is given. A clear window, in which it stays under 1 just above the plasmon, is looked for only where the plasmon lies under 5 eV.", "At 633 nm, depending on the polarisation, it reflects 49% across c and 55% along c, a contrast of 6 points.", "The absorption of a small sphere of it in water has no strong, clear peak between 0.5 and 5 eV, but rises to 38 μm² per μm³ by 5 eV. The sphere's plasmon needs ε₁ near −3.5 and a small ε₂.", "From 4.08 eV to 4.91 eV, ε₁ is negative for one polarisation and positive for another, and that is the widest of several such stretches. But to count as hyperbolic it has to be larger in size than ε₂ in both, and no such range is 0.05 eV wide. Within that stretch it comes nearest at 4.52 eV, where ε is 3.1 + 13i across c and −1.6 + 13i along c."]}, "run_times": {"this_property": ["r²SCAN single point with independent-particle optics (18 atoms, 216 k-points, 256 bands, k·p interpolation between the k-points): 87 s on 4 vCPUs (AMD EPYC)."]}}